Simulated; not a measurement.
{"formula": "Mn3VS8", "space_group": "P6_3mc", "property": "band gap", "method": {"name": "HSE06, without phonons or spin–orbit coupling", "program": "dft", "known_error": "In our tests HSE06 and r²SCAN disagreed on which magnets are half-metals, as on Co₂MnSi and Co₂FeSi, and we have no test of one spin's gap against measurement."}, "notes": ["HSE06 exaggerates a metal's splitting of the spins, and can make a half-metal of one that really has no such gap, or no moments.", "The calculation keeps the crystal's symmetry, so it could miss a gap that needs orbitals or charges to order, or atoms to pair.", "The remaining notes are on the crystal's structure and ground state.", "Without a U, r²SCAN can turn an insulating sulfide or selenide with moments into a metal, as r²SCAN did GaV₄S₈ in our tests, though most such metals had no gap in HSE06 either.", "r²SCAN can give a metal moments that are too large, or that the real one lacks, and can choose the wrong order."], "caution": "Some of these results are doubtful; see the notes after them.", "values": {"band_gap_eV": 0.0, "gap_of_one_spin_eV": 1.61}, "structure": {"cell": {"a": 6.82, "c": 10.769}, "sites": [["Mn", "6c", 0.1695, 0.8305, 0], ["V", "2b", "1/3", "2/3", 0.2713], ["S", "2a", 0, 0, 0.1163], ["S", "2b", "1/3", "2/3", 0.8802], ["S", "6c", 0.1635, 0.8365, 0.3779], ["S", "6c", 0.4907, 0.5093, 0.1256]], "relaxed_in": "r²SCAN", "starting_structure": "a calculated one from the Alexandria database"}, "ground_state": {"method": "r²SCAN", "program": "dft", "energy_above_hull_meV_per_atom": 70, "band_gap_eV": 0.0, "magnetic_order": "ferromagnetic"}, "notes_on_the_results": {"notes": ["It is a half-metal in HSE06: the minority spin has a gap of 1.61 eV, with the Fermi level about 0.3 eV above the gap's lower edge.", "HSE06's state is the lower of two that were found with the d or f orbitals filled differently, by 2 meV per atom.", "In r²SCAN it is a half-metal too.", "The remaining notes are on the crystal's structure and ground state.", "The V ions lie on a symmetry axis and, by a rough count from the net moment, may have their d level partly filled, and no run started from a Jahn–Teller distortion that alternates from ion to ion. So r²SCAN could have missed a gap that needs such a distortion, or an order of the orbitals or charges."]}, "run_times": {"this_property": ["HSE06 single point with band energies, 2 runs (24 atoms, 48 k-points, bands at 10 k-points, spin-polarised): 3.0 to 4.3 min each on 32 vCPUs (AMD EPYC).", "PBEsol+U single point, 6 runs (24 atoms, 18 k-points, spin-polarised): 19 to 63 s each on 4 vCPUs (AMD EPYC), summing to 4.0 min.", "PBEsol+U search for the lowest filling of the orbitals (24 atoms, 18 k-points, spin-polarised, light settings): 10 min on 4 vCPUs (AMD EPYC).", "Together these used 4.8 vCPU-hours."]}}